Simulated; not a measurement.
{"property": "capture of carriers at a defect's level", "host": "rock-salt MgO", "formula": "MgO", "space_group": "Fm-3m", "defect": "a vacancy of Mg", "symbol": "v_Mg", "level": "(+2/+1)", "series": ["Capture at the levels of v_Mg in rock-salt MgO", "Capture at the (+2/+1) level of v_Mg in rock-salt MgO, alone and with a neighbouring defect", "Capture at the (+2/+1) level of defects on a site of Mg in rock-salt MgO", "Capture at the (+2/+1) level of a vacancy on a cation's site, in several hosts"], "method": "Every value is calculated by DFT, and not measured, in our plane-wave PAW DFT code. Each is under its method's name: the screened hybrid HSE06; DD-r²SCAN, which is r²SCAN with a share of 1/ε∞ = 0.333 of unscreened exact exchange; the middle-range hybrid HISS; or plain r²SCAN, whose gap is too narrow. The cell has 160 sites, on r²SCAN's lattice, with one mean-value k-point and smooth cutoffs centred on 510 eV (HSE06 and HISS) and 540 eV (DD-r²SCAN and r²SCAN). Each charge's start came from a search of many sites, shapes and spins in r²SCAN and HSE06, on an earlier build. HSE06 relaxed those starts. To find two states that a downhill path joins, one charge's structure is then given the other charge and relaxed. Each method relaxed both states at those spins, and followed each along the line through the minima, with closed shells kept unpolarised. Lower electronic states were searched for at both minima's structures, and not at the other points. The points take a looser SCF tolerance than the default, which moved a test's energy by under 0.2 meV. Where the carrier leaves its orbital on the defect, the difference of the two curves is extended as a straight line. Levels have Kumagai and Oba's correction (Phys. Rev. B 89, 195205), and count from that method's own band edges. The ions beyond the cell are added, as a second vibration that a point charge displaces, to the relaxation energies, Huang–Rhys factors, light, barriers and cross-sections. Cross-sections follow Alkauskas, Yan and Van de Walle (Phys. Rev. B 90, 075202), on each method's anharmonic curves. All take HSE06's electron–phonon coupling with the bands within 26 meV of the edge, uncorrected for the cell's charge, and a point charge's Sommerfeld factor at HSE06's harmonic mean mass. That analysis is by our own code. There is no spin–orbit coupling, dispersion term, vibrational entropy or narrowing of the gap by vibrations.", "lab_check": {"result": "This kind missed most of the marks that were set before it was compared with measurements. Only its levels passed. The figures are HSE06's, mostly for Si, Ge and GaN, and no gate oxide or silicon nitride was checked.", "levels": "Passed in HSE06 and DD-r²SCAN, and missed in the other two. 55 of 57 were found, and missed by 0.13 eV on average (10% of the gap), and by up to 0.67. DD-r²SCAN's missed by 0.13, HISS's by 0.18 and r²SCAN's by 0.28. Differences within a host missed by 0.14 eV, which is 90% of their mean size, though those over 0.2 eV had the right sign in 93% of pairs. The only three in oxides (Ga₂O₃ and ZnO) were all about 0.4 eV too shallow (34 to 71% of their depth). HSE06's gaps of GaN and AlN are 8% too narrow, and the other hybrids' 5 to 16% too wide. Oxides' gaps may be further off.", "relaxation_energies": "Missed. 20 were too large by 0.17 eV on average (53% of the measured mean), as an offset and not a factor, and the other hybrids' were larger still. In GaN about 0.07 eV of that comes from how the measured ones are defined. Changes within a host were good to 28%, and those over 0.1 eV had the right sign in 96% of pairs. Ten phonon energies were 37% too low, largely as they leave out the ions beyond the cell.", "light": "Missed. All 16 energies were too low, by 0.45 eV on average (17%; DD-r²SCAN's missed by 12% and HISS's by 11%) and by up to 1.3 in ZnO, though changes over 0.2 eV within a host all had the right sign. Ten widths in GaN were within 11% on average, but their order was unreliable.", "cross_sections": "Missed badly. 30 of 44 got a value. The 16 that release under three times their relaxation energy were off by a median factor of 10, and by up to 10⁵. The other 14 were off by a median factor of about 6,000, and by up to 10¹⁰ or more, nearly all too low, as were all 7 at attractive centres.", "barriers": "Missed. The cross-sections' own had a value for only 11, which missed by 0.02 eV on average, or as much as their size. Of the 16 classical barriers on the curves, 8 were under 0.1 eV, and the rest were 0.12 to 2.3 eV. So a high barrier or a small cross-section here doesn't show that the real capture is slow."}, "known_error": "A random sample, of 69 levels of 25 defects, was repeated in HSE06 in a cell about twice as large, at one k-point. In gaps over 2 eV the levels moved by 0.3% of the gap on average, the relaxation energies by 1.5% of their mean and the barriers by 5% of theirs. In narrower gaps those were 1.3%, 7% and 27%, the last mostly in a few cases. Cross-sections typically moved under twofold, but at worst by over 10⁵ (in Ge). By the later, fuller set of those repeats, about one in nine distances between the minima, and one in seven Huang–Rhys factors, moved by 10% or more. Searching 26 crossings in all coordinates changed their barriers by about 20% of their mean, and lowered 5 by over 0.1 eV. In a small cell, VASP's HSE06 repeated 172 sums of the two relaxation energies to 0.3% of their mean in the wider gaps, and to 0.5% in the narrower. In one more it ended in another electronic state, and was 55% higher. A barrier that rests on an extended curve is rough. Searching 61 defects again, with three times the random moves, found a lower state at 7 of their 183 stable charges (4%).", "definitions": "Q is the mass-weighted distance along the straight line from the higher charge's minimum (x = 0) to the lower's (x = 1). A charge's relaxation energy is its energy at the other's structure above its own minimum. Its phonon energy is from the cell's curvature along Q about that minimum, and its Huang–Rhys factor counts the phonons in its relaxation. A barrier on the curves is the least classical energy at which the two states meet, with the carrier at its band's edge. Tunnelling or a crossing off the line can make a real activation energy far lower, and a repulsive centre's field adds to it. Marcus's is (released − λ)²/4λ, for the mean relaxation energy λ, where the two are within twofold. A capture is inverted if it releases more than the final charge's relaxation energy. Light's energies are vertical ones, between the level and that band's edge. They're given where they lie in the gap and both charges keep the carrier on the defect, and don't show that it glows. A width is at half height, for a Gaussian. It takes one vibration along the line for all those in the cell, and so is narrower than they would give wherever soft and stiff ones both take part. A cross-section is for direct capture by many phonons alone, into one final structure, and is the coefficient over √(3kT/m), with the density-of-states mass. It leaves out capture through excited or hydrogen-like states, other vibrations, Auger capture and light, so a real one can be far larger. The carrier is taken to be in its band, though many oxides trap holes by themselves. A host's atom between the sites, with an empty site beside it, has sometimes just swung aside by about 1 Å, with its bonds whole. A small v is a vacancy.", "notes_with_values_in_HSE06_unless_they_name_another_method": ["Some of these results are doubtful; see the notes after them."], "band_gap_eV": {"HSE06": 6.54, "DD-r²SCAN": 8.62, "HISS": 7.81, "r²SCAN": 5.69}, "level_above_valence_band_eV": {"HSE06": 0.04, "DD-r²SCAN": 1.12, "HISS": 0.52, "r²SCAN": -0.37}, "distance_between_the_minima_u½Å": {"HSE06": 1.38, "DD-r²SCAN": 1.61, "HISS": 1.6, "r²SCAN": 0.24}, "longest_move_of_an_atom_Å": {"HSE06": 0.13, "DD-r²SCAN": 0.15, "HISS": 0.15, "r²SCAN": 0.02}, "part_of_each_relaxation_energy_from_ions_beyond_the_cell_eV": 0.42, "states": [{"charge": 2, "net_spin_μB": 4, "structure_in_HSE06": "A 6-fold site of Mg is empty.", "relaxation_is_a_rough_one_from_an_extended_curve_in": "HSE06", "relaxation_energy_eV": {"HSE06": 0.87, "DD-r²SCAN": 1.34, "HISS": 1.29, "r²SCAN": 0.43}, "phonon_energy_meV": {"HSE06": 50, "DD-r²SCAN": 56, "HISS": 56, "r²SCAN": 39}, "Huang_Rhys_factor": {"HSE06": 14.0, "DD-r²SCAN": 21.0, "HISS": 20.0, "r²SCAN": 5.0}}, {"charge": 1, "net_spin_μB": 3, "structure_in_HSE06": "A 6-fold site of Mg is empty.", "relaxation_energy_eV": {"HSE06": 0.92, "DD-r²SCAN": 1.37, "HISS": 1.34, "r²SCAN": 0.43}, "phonon_energy_meV": {"HSE06": 59, "DD-r²SCAN": 62, "HISS": 62, "r²SCAN": 46}, "Huang_Rhys_factor": {"HSE06": 13.0, "DD-r²SCAN": 20.0, "HISS": 20.0, "r²SCAN": 5.0}}], "electron_capture": {"reaction": "v_Mg(+2) + e⁻ → v_Mg(+1)", "centre": "attractive", "energy_released_eV": {"HSE06": 6.5, "DD-r²SCAN": 7.51, "HISS": 7.29, "r²SCAN": 6.06}, "barrier_rests_on_an_extended_curve_in": "HSE06, DD-r²SCAN, HISS and r²SCAN", "barrier_on_the_curves_eV": {"HSE06": "over 2.5", "DD-r²SCAN": "over 2.5", "HISS": "over 2.5", "r²SCAN": "over 2.5"}, "Marcus's_barrier_eV": {"HSE06": "over 2.5", "DD-r²SCAN": "over 2.5", "HISS": "over 2.5", "r²SCAN": "over 2.5"}, "emitted_light_eV": {"HSE06": 5.58, "DD-r²SCAN": 6.14, "HISS": 5.95, "r²SCAN": 5.63}, "its_width_at_0_K_eV": {"r²SCAN": 0.46}, "no_cross_section": "No usable electron–phonon coupling was obtained."}, "hole_capture": {"reaction": "v_Mg(+1) + h⁺ → v_Mg(+2)", "centre": "repulsive", "energy_released_eV": {"HSE06": 0.04, "DD-r²SCAN": 1.12, "HISS": 0.52, "r²SCAN": -0.37}, "barrier_on_the_curves_eV": {"DD-r²SCAN": 0.01}, "Marcus's_barrier_eV": {"HSE06": 0.21, "DD-r²SCAN": 0.01, "HISS": 0.12, "r²SCAN": 0.37}, "absorbed_light_that_frees_the_carrier_eV": {"HSE06": 0.96, "DD-r²SCAN": 2.48, "HISS": 1.86, "r²SCAN": 0.06}, "no_cross_section": "No usable electron–phonon coupling was obtained."}, "agreement_between_methods": {"the_level_lies": {"in the gap's lower half": "HSE06, DD-r²SCAN and HISS", "outside the gap": "r²SCAN"}, "the_lower_barrier_on_the_curves_is": {"the hole's": "HSE06, DD-r²SCAN, HISS and r²SCAN"}, "the_electron's_capture_is": {"inverted": "HSE06, DD-r²SCAN, HISS and r²SCAN"}, "the_hole's_capture_is": {"not inverted": "HSE06, DD-r²SCAN, HISS and r²SCAN"}, "range_of_λ_among_the_hybrids_as_percent_of_its_mean": 38}, "atoms_in_HSE06": {"orbital_that_takes_the_carrier": "By Löwdin's projections at x = 0.5 and one k-point, which can make like atoms differ, it has 48% on O4 (mostly p), 11% on O5 (mostly p) and 10% on O6 (mostly p), and 5% on the half of the atoms that is furthest from the defect.", "bonds_and_near_distances_that_change_most_Å_from_+2_to_+1": ["O4–Mg5 2.250 → 2.011", "O3–O4 4.192 → 4.334", "O5–O4 3.008 → 3.138", "O4–O6 3.015 → 3.137", "O2–O4 2.96 → 3.07", "O1–O4 2.96 → 3.07", "O7–Mg2 2.074 → 2.170", "Mg1–O8 2.075 → 2.169", "Mg4–O4 2.135 → 2.042", "O4–Mg1 2.140 → 2.047", "O4–Mg3 2.134 → 2.041"], "shortest_distances_between_a_vacancy's_neighbours_Å": ["O–O 2.96 → 2.97 (2.97 in the perfect crystal)", "O–O 2.96 → 2.97 (2.97 in the perfect crystal)", "O–O 2.96 → 3.07 (2.97 in the perfect crystal)", "O–O 2.96 → 3.07 (2.97 in the perfect crystal)", "O–O 3.01 → 3.03 (2.97 in the perfect crystal)", "O–O 3.00 → 3.03 (2.97 in the perfect crystal)"], "columns": "atom | place at x = 0, in Å from the defect's middle | move to x = 1, in Å | moments at x = 0 and 1, in μB | Bader charges likewise", "nearest_atoms": ["O1 | 2.09 0.00 0.00 | 0.00 0.01 0.00 | 0.72 0.73 | -1.08 -1.08", "O2 | -2.09 0.00 0.00 | 0.00 0.01 0.00 | 0.72 0.73 | -1.08 -1.08", "O3 | 0.00 2.10 0.00 | 0.00 0.01 0.00 | 0.72 0.69 | -1.08 -1.12", "O4 | 0.00 -2.10 0.00 | 0.00 -0.13 0.00 | 0.72 0.04 | -1.08 -1.68", "O5 | 0.00 0.00 2.16 | 0.00 0.02 0.03 | 0.22 0.14 | -1.55 -1.61", "O6 | 0.00 0.00 -2.17 | 0.00 0.02 -0.02 | 0.20 0.15 | -1.56 -1.60", "Mg1 | 0.00 -2.07 -2.14 | 0.00 0.00 0.10 | 0.01 0.00 | 1.74 1.74", "Mg2 | 0.00 -2.07 2.14 | 0.00 0.01 -0.10 | 0.01 0.00 | 1.74 1.74", "Mg3 | 2.13 -2.13 0.00 | -0.09 -0.01 0.00 | 0.01 0.01 | 1.74 1.74", "Mg4 | -2.13 -2.13 0.00 | 0.09 -0.01 0.00 | 0.01 0.01 | 1.74 1.74", "Mg5 | 0.00 -4.35 0.00 | 0.00 0.11 0.00 | 0.02 0.00 | 1.73 1.74", "O7 | 0.00 -2.10 4.21 | 0.00 0.00 0.00 | 0.01 0.01 | -1.73 -1.73", "O8 | 0.00 -2.11 -4.21 | 0.00 0.00 0.01 | 0.01 0.01 | -1.73 -1.73"]}, "curves_in_HSE06": {"columns": "x | Q in u½Å | the cell's energy in eV above its own minimum, of v_Mg(+2) | of v_Mg(+1). Brackets mark a point that the curve leaves out, as one charge's electrons are changing their state there or before it, and a dash one that wasn't obtained.", "points": ["-2.04 | -2.81 | 2.583 | (3.709)", "-1.50 | -2.06 | 1.396 | (2.343)", "-0.99 | -1.36 | 0.606 | (1.402)", "-0.51 | -0.70 | 0.158 | (0.819)", "0.00 | 0.00 | 0.000 | (0.498)", "0.25 | 0.34 | 0.034 | 0.346", "0.50 | 0.69 | 0.129 | 0.172", "0.75 | 1.03 | 0.263 | 0.046", "1.00 | 1.38 | (0.406) | 0.000", "1.44 | 1.98 | (0.660) | 0.169", "1.82 | 2.50 | – | 0.626", "2.20 | 3.02 | – | 1.429", "2.56 | 3.53 | – | 2.638"]}, "host_crystal": {"primitive_cell_Å": ["2.1019 -2.1019 0.0000", "-2.1019 0.0000 -2.1019", "2.1019 2.1019 0.0000"], "supercell_matrix": [[1, 4, 5], [-1, -2, 3], [3, -2, -1]], "nearest_image_Å": 12.6, "means_over_directions_in_r²SCAN": {"optical_permittivity": 3.01, "static_permittivity": 9.8, "mean_longitudinal_optical_phonon_meV": 89}, "masses_of_one_band_and_valley_in_HSE06": {"electron": {"density_of_states": 0.36, "harmonic_mean": 0.36}, "hole": {"density_of_states": 2.3, "harmonic_mean": 0.86}}}, "notes_on_the_results": {"notes_with_values_in_HSE06_unless_they_name_another_method": ["In the search for starts v_Mg(+2) had another spin within 0.1 eV, so its spin is undecided.", "In HSE06, DD-r²SCAN and HISS the carrier changes its orbital on the defect between the minima. The curves keep to one orbital, so barriers beyond that change are less sure.", "In r²SCAN the level lies outside the gap, so one of the two charges would give up its carrier to a band.", "In r²SCAN the carrier's orbital reaches across much of the cell, so its values may depend on the cell's size."]}, "run_times": ["HSE06 relaxation and search for lower electronic states in our DFT code, 3 runs (159 atoms): 26 to 48 s each on one H100.", "HSE06 in our DFT code: both charges' relaxations, the points of both curves, and the searches for lower electronic states (159 atoms): 211 s on one H100.", "HSE06 relaxation of the perfect supercell, and band edges in the primitive cell, in our DFT code (160 atoms): 14 s on one H200.", "HSE06 electron–phonon couplings with the band edges in our DFT code (159 atoms): 155 s on one H100.", "DD-r²SCAN in our DFT code: both charges' relaxations, the points of both curves, and the searches for lower electronic states (159 atoms): 307 s on one H100.", "DD-r²SCAN relaxation of the perfect supercell, and band edges in the primitive cell, in our DFT code (160 atoms): 20 s on one H200.", "HISS in our DFT code: both charges' relaxations, the points of both curves, and the searches for lower electronic states (159 atoms): 230 s on one H100.", "HISS relaxation of the perfect supercell, and band edges in the primitive cell, in our DFT code (160 atoms): 35 s on one H200.", "r²SCAN in our DFT code: both charges' relaxations, the points of both curves, and the searches for lower electronic states (159 atoms): 489 s on 32 vCPUs (Intel Xeon).", "r²SCAN relaxation of the perfect supercell, and band edges in the primitive cell, in our DFT code (160 atoms): 13 s on 32 vCPUs (AMD EPYC)."]}